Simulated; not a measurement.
{"material": "amorphous SiO₂/largely crystalline HfO₂ with an oxide layer of 75% Ti and 25% Nb", "family": "dipole layers between amorphous silica and largely crystalline hafnia", "design": {"dopant": "Ti", "codopant": "Nb", "share": 25}, "added_cations_1e14_per_cm2": {"Nb": 1.81, "Ti": 5.44}, "method": "Learned potentials made this structure. NEP89 quenched the two films, and PET-MAD relaxed them, and then, with every mass set to 25 u, melted the middle of the stack at 5000 K, held it at 3200 K for 4.5 ps, cooled it to 1400 K in 9 ps and then to 100 K, and relaxed it. r²SCAN at 500 eV (PAW, Γ point, dipole correction) then relaxed it for up to 12 steps, towards 0.12 eV/Å. Atoms tagged 0 stayed where the potentials put them, and those tagged 2 moved as one body. The undoped stacks' and crystalline oxides' values were calculated beforehand in the DFT code, with the same PAW files. A threshold shift is the vacuum step of a blank, which is the same stack with a layer of HfO₂, less this stack's.", "check_against_measurements": "This method missed its check: for six elements, differences between mean shifts were 0.32 V off, where 0.25 was allowed and predicting no change gives 0.44. That supports a large change's direction, and not its size. The other quantities are unchecked. No measured shift was compared for Nb. Measured with Ti alone, in other stacks: about +0.25 V for 1 nm of its oxide (Maeng et al., Applied Physics Letters 96, 082905, 2010).", "limits": "There is no silicon channel, gate metal or fixed charge, and the layer was put at the interface by hand. The potentials have no explicit long-range electrostatics. PET-MAD's energies favour large dipoles more than r²SCAN's do, so it probably exaggerates differences between layers. The slab's free faces can set its gap. The melt's height is fixed by an assumed volume for each oxide, which the added thickness mostly repeats.", "note": "This is one small glass. Its step scatters from glass to glass by 0.6 to 1.2 V, depending on the layer, so only the mean of many is a prediction. A state's shares are as the DFT code divides it among the atoms, and another division would give other shares.", "zero_of_the_shifts": "The blank only adds HfO₂ to HfO₂, which should shift nothing, yet its vacuum step lies 0.26 ± 0.05 V from that of the stack with no layer, for an unknown cause. So the zero of these shifts is unsure by about that much, and those from the blank were mostly more negative than the measured ones. This layer's mean shift is negative from the blank and positive from the stack with no layer, so the calculation doesn't show which way it moves a threshold.", "threshold_shift_of_all_cells_V": {"mean": -0.107, "standard_error": 0.066, "cells": 125, "mean_from_the_stack_with_no_layer": 0.155}, "r2SCAN": {"vacuum_step_hafnia_less_silica_eV": -0.919, "slab_gap_eV": 2.559, "highest_filled_state_shares": {"O": 0.96, "Si": 0.0, "Hf": 0.04, "Ti": 0.0, "Nb": 0.0}, "lowest_empty_state_shares": {"O": 0.31, "Si": 0.01, "Hf": 0.06, "Ti": 0.25, "Nb": 0.37}, "threshold_shift_V": -0.377, "largest_force_left_eV_per_angstrom": 0.103, "dopants": {"Nb": {"effective_coordination_number": 5.36, "oxygen_bond_angstrom": 1.944, "share_of_its_oxygens_on_Si": 0.09, "share_of_its_oxygens_on_Hf": 1.0}, "Ti": {"effective_coordination_number": 4.3, "oxygen_bond_angstrom": 1.86, "share_of_its_oxygens_on_Si": 0.41, "share_of_its_oxygens_on_Hf": 0.67}}, "Si_O_Si_bridges": 40, "oxygens_on_one_Si": 16, "O_O_bonds": 0}, "structure_from_the_learned_potentials": {"cell_angstrom": [10.5, 10.5, 29.0], "elements": "O O Si O O O O Si O O O Si O O O Si O Si Si O O O O O O O Si O Si Si O O O Si O O Si O Si O Si O O O O Si O O Si O Si O O O O Si O O Si O O Si Si O O Si Si O Si Si O O O O Hf O O O O O O O O O Hf Hf O Hf Hf O O Hf O Hf O O O Hf O Hf Hf O O O O O O Hf Hf O O O Hf Hf O O Hf O Hf O O Hf O O O Hf O O O O Hf Hf O Hf O O O Hf O O O O Hf Hf O O O O O O O O Ti O O Ti O O Nb Ti Ti O Nb Ti Ti O O O O", "tags": "1000100110000110010010110010011010101111100110011111001110000100111100112212111222122212111221121121212122212211121212112222122111122211211121211111111111111111111111111", "positions_angstrom": [[4.725, 6.505, 8.621], [10.329, 9.98, 5.407], [3.38, 1.358, 6.11], [6.757, 5.049, 8.304], [0.912, 9.84, 9.844], [6.169, 8.656, 5.607], [4.841, 9.188, 7.789], [1.698, 0.505, 10.72], [4.194, 7.499, 18.958], [3.032, 5.545, 5.182], [8.821, 7.913, 5.483], [7.364, 7.682, 6.15], [7.902, 3.769, 6.335], [8.163, 7.101, 10.4], [2.412, 1.757, 9.916], [0.332, 0.782, 6.225], [10.494, 8.426, 7.515], [3.867, 2.163, 9.197], [10.331, 9.633, 8.604], [9.469, 2.91, 8.331], [8.679, 4.697, 10.095], [4.723, 3.605, 8.931], [6.046, 5.407, 10.621], [4.959, 1.537, 10.248], [10.488, 4.592, 6.627], [1.016, 7.548, 5.216], [9.908, 3.826, 9.585], [3.54, 8.05, 5.844], [9.413, 3.357, 6.77], [3.227, 8.627, 15.019], [5.956, 0.68, 12.511], [0.295, 0.471, 7.829], [0.718, 0.921, 11.947], [10.304, 8.426, 5.885], [3.64, 8.28, 13.483], [1.853, 0.997, 5.79], [7.422, 0.765, 13.232], [2.824, 10.208, 11.575], [10.162, 4.354, 14.04], [3.714, 2.348, 12.412], [9.972, 1.915, 12.06], [9.912, 2.078, 5.903], [6.963, 6.157, 5.846], [6.241, 8.606, 9.803], [0.742, 4.67, 9.102], [3.625, 4.202, 5.948], [1.872, 6.428, 7.347], [1.81, 1.797, 14.511], [7.736, 8.234, 9.311], [3.76, 8.163, 10.2], [5.407, 5.097, 9.165], [8.599, 1.058, 12.125], [3.558, 1.579, 7.717], [3.666, 2.724, 5.258], [9.987, 2.916, 13.336], [4.883, 8.111, 9.051], [7.541, 9.839, 13.975], [4.324, 0.111, 5.643], [2.386, 6.914, 5.863], [5.187, 4.408, 6.315], [7.48, 7.823, 7.75], [7.656, 5.627, 10.922], [4.714, 9.126, 6.188], [2.556, 3.998, 7.171], [6.131, 3.18, 12.243], [0.479, 6.94, 13.036], [5.166, 1.916, 11.819], [8.74, 4.655, 14.825], [6.7, 4.818, 6.692], [1.29, 4.928, 7.583], [1.483, 7.413, 11.882], [8.859, 9.419, 9.277], [6.484, 5.732, 23.754], [1.234, 8.486, 21.993], [1.525, 5.833, 16.339], [1.226, 5.758, 21.802], [4.459, 9.577, 15.597], [5.809, 7.058, 15.155], [4.852, 10.415, 18.365], [4.738, 8.487, 21.982], [4.737, 0.512, 21.797], [6.484, 0.481, 23.749], [3.341, 4.566, 19.82], [2.982, 5.733, 23.748], [9.987, 9.605, 22.291], [8.232, 1.768, 23.386], [6.37, 1.798, 20.068], [8.233, 7.017, 23.384], [1.237, 0.524, 19.728], [8.56, 5.054, 17.714], [3.561, 4.717, 14.469], [4.734, 1.77, 23.38], [4.733, 3.236, 21.991], [4.608, 1.109, 16.674], [10.019, 1.828, 19.521], [9.984, 8.17, 23.818], [6.598, 0.438, 16.224], [8.06, 0.917, 19.778], [6.482, 8.173, 23.805], [5.028, 5.667, 19.427], [4.734, 7.022, 23.375], [4.563, 2.613, 18.126], [6.482, 2.922, 23.815], [3.316, 5.016, 17.105], [1.23, 3.233, 21.991], [9.981, 5.728, 23.754], [8.24, 8.482, 21.993], [6.517, 8.97, 15.435], [9.979, 4.352, 22.284], [9.981, 2.92, 23.811], [3.239, 7.18, 15.872], [9.681, 4.423, 20.043], [8.251, 5.826, 19.727], [2.98, 4.354, 22.284], [10.051, 9.799, 20.118], [2.987, 8.172, 23.805], [9.896, 8.896, 18.226], [9.987, 0.48, 23.763], [7.565, 5.776, 16.134], [0.284, 7.375, 16.895], [2.981, 2.922, 23.811], [2.987, 9.605, 22.28], [8.24, 0.506, 21.806], [4.735, 5.757, 21.798], [6.548, 4.584, 20.126], [1.232, 1.769, 23.383], [2.988, 0.481, 23.747], [1.115, 4.189, 17.834], [8.365, 7.584, 15.642], [6.668, 9.728, 20.175], [1.107, 0.684, 16.029], [6.484, 4.354, 22.285], [8.23, 3.229, 21.991], [1.231, 7.019, 23.382], [2.537, 2.143, 19.676], [0.809, 4.407, 15.162], [8.231, 5.757, 21.802], [9.794, 3.403, 18.282], [6.212, 4.579, 15.003], [3.006, 10.137, 20.211], [1.229, 0.51, 21.802], [9.29, 7.377, 19.232], [6.49, 9.605, 22.28], [4.481, 1.221, 19.853], [10.475, 5.413, 12.826], [7.748, 5.239, 12.494], [10.216, 2.808, 10.76], [1.023, 10.075, 17.965], [1.808, 9.392, 15.207], [8.415, 10.298, 18.068], [5.815, 5.54, 17.364], [2.634, 1.42, 17.03], [7.149, 3.835, 13.592], [1.069, 6.919, 14.577], [6.588, 8.39, 17.377], [2.864, 3.497, 18.431], [7.95, 2.276, 17.925], [6.544, 7.08, 19.753], [5.668, 8.629, 18.93], [8.332, 1.067, 16.679], [2.979, 8.459, 11.781], [7.56, 2.059, 14.257], [4.594, 5.642, 15.737], [10.108, 8.231, 15.203], [3.203, 2.827, 14.087], [9.781, 9.895, 15.945], [9.865, 8.081, 13.37], [10.055, 1.954, 16.568], [4.551, 2.211, 15.036]]}, "structure_after_r2SCAN": {"cell_angstrom": [10.5, 10.5, 29.0], "elements": "O O Si O O O O Si O O O Si O O O Si O Si Si O O O O O O O Si O Si Si O O O Si O O Si O Si O Si O O O O Si O O Si O Si O O O O Si O O Si O O Si Si O O Si Si O Si Si O O O O Hf O O O O O O O O O Hf Hf O Hf Hf O O Hf O Hf O O O Hf O Hf Hf O O O O O O Hf Hf O O O Hf Hf O O Hf O Hf O O Hf O O O Hf O O O O Hf Hf O Hf O O O Hf O O O O Hf Hf O O O O O O O O Ti O O Ti O O Nb Ti Ti O Nb Ti Ti O O O O", "tags": "1000100110000110010010110010011010101111100110011111001110000100111100112212111222122212111221121121212122212211121212112222122111122211211121211111111111111111111111111", "positions_angstrom": [[4.738, 6.498, 8.593], [10.329, 9.98, 5.407], [3.38, 1.358, 6.11], [6.757, 5.049, 8.304], [0.94, 9.803, 9.826], [6.169, 8.656, 5.607], [4.841, 9.188, 7.789], [1.758, 0.43, 10.719], [4.692, 7.573, 19.069], [3.032, 5.545, 5.182], [8.821, 7.913, 5.483], [7.364, 7.682, 6.15], [7.902, 3.769, 6.335], [8.211, 7.077, 10.35], [2.464, 1.698, 9.93], [0.332, 0.782, 6.225], [10.494, 8.426, 7.515], [3.894, 2.146, 9.198], [10.331, 9.633, 8.604], [9.469, 2.91, 8.331], [8.661, 4.633, 10.115], [4.723, 3.605, 8.931], [6.054, 5.446, 10.612], [5.004, 1.534, 10.232], [10.488, 4.592, 6.627], [1.016, 7.548, 5.216], [9.927, 3.823, 9.588], [3.54, 8.05, 5.844], [9.413, 3.357, 6.77], [3.681, 8.631, 14.971], [6.068, 0.7, 12.438], [0.295, 0.471, 7.829], [0.795, 0.877, 11.936], [10.304, 8.426, 5.885], [4.029, 8.251, 13.427], [1.853, 0.997, 5.79], [7.554, 0.797, 13.11], [2.871, 10.143, 11.605], [10.299, 4.273, 14.084], [3.817, 2.385, 12.443], [10.106, 1.929, 12.038], [9.912, 2.078, 5.903], [6.963, 6.157, 5.846], [6.261, 8.581, 9.807], [0.733, 4.697, 9.094], [3.625, 4.202, 5.948], [1.872, 6.428, 7.347], [2.1, 1.867, 14.624], [7.756, 8.23, 9.304], [3.768, 8.186, 10.13], [5.41, 5.097, 9.165], [8.701, 1.127, 11.99], [3.558, 1.579, 7.717], [3.666, 2.724, 5.258], [10.222, 2.828, 13.38], [4.916, 8.097, 9.024], [7.775, 9.878, 13.846], [4.324, 0.111, 5.643], [2.386, 6.914, 5.863], [5.187, 4.408, 6.315], [7.48, 7.823, 7.75], [7.673, 5.628, 10.906], [4.714, 9.126, 6.188], [2.556, 3.998, 7.171], [6.178, 3.238, 12.162], [0.779, 6.827, 13.066], [5.241, 1.94, 11.796], [8.819, 4.556, 14.738], [6.7, 4.818, 6.692], [1.29, 4.928, 7.583], [1.764, 7.262, 11.885], [8.86, 9.431, 9.271], [7.019, 5.74, 23.781], [1.769, 8.494, 22.02], [1.957, 5.715, 16.279], [1.761, 5.767, 21.829], [4.94, 9.562, 15.533], [6.236, 7.031, 15.237], [5.437, 10.471, 18.37], [5.273, 8.496, 22.008], [5.272, 0.521, 21.824], [7.02, 0.49, 23.776], [3.839, 4.554, 19.996], [3.517, 5.742, 23.775], [10.522, 9.614, 22.318], [8.768, 1.777, 23.413], [6.87, 1.83, 20.102], [8.768, 7.026, 23.41], [1.748, 0.504, 19.753], [8.981, 5.016, 17.698], [3.554, 4.702, 14.938], [5.269, 1.779, 23.407], [5.268, 3.245, 22.018], [5.114, 1.118, 16.65], [10.538, 1.807, 19.524], [10.519, 8.179, 23.845], [7.129, 0.419, 16.201], [8.555, 0.942, 19.829], [7.017, 8.182, 23.832], [5.477, 5.739, 19.554], [5.269, 7.031, 23.402], [4.979, 2.652, 18.078], [7.017, 2.931, 23.842], [3.757, 5.256, 17.428], [1.765, 3.242, 22.017], [10.516, 5.737, 23.781], [8.775, 8.491, 22.02], [6.964, 8.947, 15.409], [10.514, 4.361, 22.31], [10.516, 2.929, 23.838], [3.662, 7.231, 15.872], [10.182, 4.392, 20.021], [8.742, 5.785, 19.736], [3.516, 4.362, 22.31], [10.599, 9.759, 20.158], [3.522, 8.181, 23.832], [10.398, 8.837, 18.284], [10.522, 0.489, 23.79], [7.922, 5.73, 16.141], [0.769, 7.319, 16.892], [3.517, 2.93, 23.838], [3.522, 9.614, 22.307], [8.775, 0.515, 21.832], [5.27, 5.766, 21.825], [7.02, 4.616, 20.158], [1.767, 1.778, 23.41], [3.524, 0.49, 23.774], [1.64, 4.045, 17.806], [8.801, 7.493, 15.67], [7.179, 9.755, 20.215], [1.561, 0.574, 16.07], [7.019, 4.363, 22.312], [8.766, 3.238, 22.018], [1.766, 7.028, 23.409], [3.032, 2.134, 19.67], [0.778, 4.415, 15.344], [8.766, 5.766, 21.829], [10.269, 3.375, 18.266], [6.331, 4.559, 15.055], [3.548, 10.155, 20.221], [1.765, 0.519, 21.829], [9.831, 7.316, 19.292], [7.026, 9.614, 22.307], [4.99, 1.238, 19.869], [10.67, 5.334, 12.892], [7.798, 5.302, 12.486], [10.365, 2.868, 10.773], [1.498, 10.03, 17.998], [2.244, 9.366, 15.137], [8.898, 10.234, 18.176], [6.245, 5.572, 17.438], [3.186, 1.138, 16.983], [7.19, 3.862, 13.542], [1.478, 6.809, 14.552], [7.049, 8.423, 17.373], [3.358, 3.576, 18.542], [8.443, 2.227, 17.987], [7.072, 7.104, 19.75], [6.188, 8.666, 18.961], [8.838, 0.957, 16.787], [3.181, 8.413, 11.798], [7.66, 2.13, 14.073], [4.963, 5.701, 15.934], [10.545, 8.141, 15.258], [3.474, 2.859, 14.183], [10.194, 9.798, 16.016], [10.232, 8.016, 13.433], [10.516, 1.85, 16.618], [4.894, 2.177, 14.979]]}, "run_times": ["melt and quench of 2 cells with the learned potential PET-MAD, 64 runs (169 atoms): 2,472 to 5,498 s each on 4 vCPUs (AMD EPYC, Intel Xeon).", "r²SCAN relaxation, 127 runs (169 atoms): 113 to 826 s each on 16 vCPUs (AMD EPYC, Intel Xeon).", "HSE06 single point, 4 runs (169 atoms): 507 to 950 s each on 16 vCPUs (AMD EPYC, Intel Xeon)."]}